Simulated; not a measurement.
{"formula": "AlAs", "crystal": "AlAs", "space_group": "F-43m", "property": "how much a point defect lowers the lattice thermal conductivity", "of": {"defect": "C on As's site", "site": "4c (0.25, 0.25, 0.25)", "charge": -1, "unpaired_electrons": 0, "guest's_distance_from_that_site_in_r²SCAN_Å": 0.0, "masses_amu": {"C": 12.0, "As": 74.9}, "1e20_per_cm3_as_percent_of_the_atoms": 0.23}, "series": ["Defects on As's site in AlAs, at a charge of −1, as scatterers of heat", "C on As's site in AlAs, at each charge, as a scatterer of heat", "C on As's site in different crystals, at a charge of −1, as a scatterer of heat"], "method": {"programs": "VASP 6.6.1 for the forces, phono3py 4.13 for three-phonon scattering and the Boltzmann equation, FourPhonon 1.3 for four-phonon scattering, and our own scripts for the sum over the three lowest branches, isotope scattering (by Tamura's formula), relaxations, force constants and T-matrix", "steps": ["The defect's spin and starting structure were taken from a separate search of ours in VASP, among several structures. By that search's energies in r²SCAN, set against HSE06's band edges, this is its stable charge for Fermi levels from 0.09 to 2.09 eV above the valence-band top, in a gap of 2.09 eV.", "It was relaxed in r²SCAN in supercells of 64 and 216 sites, and from r²SCAN's structure in HSE06 and in PBEsol in 64, each at that method's own lattice constants, in a uniform background charge. Since one k-point can distort a defect in the small supercell, r²SCAN relaxed it there with 4 symmetric ones, and the force that one alone then leaves was taken out of the other two methods' relaxations. Its distances and stretching constants are given for the large supercell in r²SCAN, and for the small one in the other two.", "In each of those, force constants were calculated for the guest and its first neighbours, and for any far-moved or spin-bearing atoms and their neighbours, by moves of ±0.02 Å, with symmetry used for equivalent atoms. HSE06 and PBEsol take the change from the small supercell to the large one from r²SCAN. Further out, to about 11 Å, the change in the force constants comes from the defect's strain and the pure crystal's third-order constants.", "Each phonon's rate of scattering is the T-matrix's, which holds to all orders for one defect in an endless crystal (after Mingo and others, 2010). It's averaged over the defect's orientations, multiplied by the concentration, and added to the phonon's other rates. A rate that is given for a frequency is a weighted mean over the phonons within about 12% of it, each scaled to it as the fourth power (or within about 20% and as the square, for the pure crystal's). So near a sharp resonance it can be far from the rate at that very frequency. Mass and bonds interfere, so their separate parts don't add up to the whole. A resonance here is a frequency at which one scattering channel's phase shift rises through an odd multiple of π/2, where that channel scatters as strongly as it can. It may be sharp or very broad, and is counted only if the shift goes on by at least 0.1π before it falls back. The shifts are found with the crystal's spectrum smoothed over about 0.2% of its highest frequency, so a resonance that needs a sharper feature of that spectrum, such as a flat band's edge, isn't counted. In 200 tests on coarser grids of frequencies and wavevectors, 96% gave the same result within 3%. In the others the lowest resonance moved by up to 60%, or was found on only one grid.", "The pure crystal was relaxed in each method, at 0 K and with no thermal expansion. HSE06's was relaxed in r²SCAN with the hybrid's change in the forces and stress added, as found in a supercell of 64 atoms.", "Its harmonic force constants come from moving each atom by ±0.02 Å, in r²SCAN in a supercell of 216 atoms. HSE06's and PBEsol's are those, plus the method's own difference from r²SCAN in 64 atoms. Each supercell has one k-point, away from Γ, and a cutoff of 420 eV. The dipoles' long-range part has VASP's Born charges in PBEsol, and the electronic permittivity in r²SCAN from our DFT code. It's multiplied by 0.99 in HSE06 and 0.89 in PBEsol, as fitted to their distant force constants.", "Its third- and fourth-order constants were fitted to the forces in small, randomly shaken supercells, in r²SCAN and in PBEsol. HSE06 has no fit of its own. It takes r²SCAN's, with the third order multiplied by 1.01, the ratio of the two methods' cubic forces in one shaken supercell.", "The conductivity is the lattice's alone, with three-phonon, four-phonon and natural isotope scattering, and is a mean over directions unless one is named. Relaxation times were summed over a mesh of 29,791 wavevectors, except in the three lowest branches, which our own script summed over 6,000 distinct ones that crowd towards Γ. There the three- and four-phonon rates are interpolated, with the three-phonon ones near Γ calculated on meshes two and four times as fine. For longer waves than were calculated, both are taken to fall as the square of the frequency. What the full solution of the Boltzmann equation adds to the relaxation times' result was taken from a mesh of 9,261 wavevectors, and the tunnelling between branches was added."], "known_error": "This method missed our pass mark against measurements at 300 K. For 11 impurities that give few free carriers, r²SCAN's added thermal resistivity is typically off by a factor of 1.6, either way, where the mark was 1.5. The worst three are off by 2.5 to 3, and the conductivity itself typically by 22%. Of 21 pairs of their samples that differ clearly, 15 are in the right order. A twelfth impurity gave no result. It's much worse for dopants that give free carriers. For five in Si, 3C-SiC and GaN, the measured added resistivity is typically four times r²SCAN's, and can be far more, probably because the carriers' own scattering is left out. So these values aren't those of a crystal with that many free carriers. The change in the force constants is cut off beyond the nearest atoms, in every method alike. Against r²SCAN's own forces for a frozen sound wave, on ten dopants, that put the bonds' part of the scattering off by about 10% in the middle of the acoustic band, and by a typical factor of 1.5 (2.7 at worst) at the lowest frequencies tested, either way. Against published calculations of 12 defects, r²SCAN's added resistivity is within 40% for nine. For three shallow dopants it's about two to four times smaller than theirs, which we haven't explained."}, "results": {"r²SCAN": {"mean_conductivity_at_300_K_without_free_carriers_W_per_m_K": {"pure": 99.9, "1e17 per cm³": 99.7, "1e18 per cm³": 97.9, "1e19 per cm³": 84.3, "1e20 per cm³": 47.2, "1e21 per cm³": 17.8}, "defects_per_cm3_that_lower_it_by": {"a tenth": 5.6e+18, "half": 8.5e+19}, "with_1e20_defects_per_cm3": {"fall_at_300_K_percent": 53, "added_thermal_resistivity_at_300_K_m_K_per_kW": 11, "conductivity_at_300_K_with_part_of_the_scattering_W_per_m_K": {"the change of mass alone": 58.6, "the change of the bonds alone": 57.8}, "other_conductivities_W_per_m_K": {"at 200 K": {"pure": 173, "with_defects": 66.3}, "at 400 K": {"pure": 68.4, "with_defects": 37.2}, "at 600 K": {"pure": 39.9, "with_defects": 26.2}, "with boundaries that limit free paths to 20 nm, at 300 K": {"pure": 9.52, "with_defects": 6.91}, "with boundaries that limit free paths to 100 nm, at 300 K": {"pure": 27.6, "with_defects": 15.2}, "with boundaries that limit free paths to 1000 nm, at 300 K": {"pure": 68.7, "with_defects": 30.9}}, "below_which_half_of_the_heat_is_carried_by_relaxation_times_at_300_K": {"frequency_THz": {"pure": 2.5}, "free_path_nm": {"pure": 350}}, "mean_scattering_rates_of_phonons_at_300_K_per_ns": {"0.5 THz": {"by_the_defects": 0.014, "by_their_mass_alone": 0.011, "by_their_bonds_alone": 0.0036, "in_the_pure_crystal": 1.0}, "1 THz": {"by_the_defects": 0.27, "by_their_mass_alone": 0.17, "by_their_bonds_alone": 0.079, "in_the_pure_crystal": 3.3}, "1.5 THz": {"by_the_defects": 1.7, "by_their_mass_alone": 0.89, "by_their_bonds_alone": 0.66, "in_the_pure_crystal": 4.8}, "2 THz": {"by_the_defects": 6.7, "by_their_mass_alone": 3.0, "by_their_bonds_alone": 3.4, "in_the_pure_crystal": 7.1}, "3 THz": {"by_the_defects": 51, "by_their_mass_alone": 20, "by_their_bonds_alone": 38, "in_the_pure_crystal": 18}, "4 THz": {"by_the_defects": 110, "by_their_mass_alone": 62, "by_their_bonds_alone": 83, "in_the_pure_crystal": 54}}}, "lowest_resonance": "none up to 4.5 THz, below which over 90% of the pure crystal's heat is carried", "the_guest's_neighbours": [{"to": "4 Al", "distance_Å": 2.02, "stretching_constant_eV_per_Å2": 7.0}], "As's_neighbours_in_the_pure_crystal": [{"to": "4 Al", "distance_Å": 2.46, "stretching_constant_eV_per_Å2": 5.8}], "principal_stiffnesses_against_moving_that_atom_alone_eV_per_Å2": {"C": [14.9, 14.9, 14.9], "As in the pure crystal": [11.1, 11.1, 11.1]}}, "HSE06": {"mean_conductivity_at_300_K_without_free_carriers_W_per_m_K": {"pure": 99.6, "1e17 per cm³": 99.4, "1e18 per cm³": 97.5, "1e19 per cm³": 84.2, "1e20 per cm³": 47.3, "1e21 per cm³": 17.6}, "defects_per_cm3_that_lower_it_by": {"a tenth": 5.8e+18, "half": 8.7e+19}, "with_1e20_defects_per_cm3": {"fall_at_300_K_percent": 52, "added_thermal_resistivity_at_300_K_m_K_per_kW": 11, "conductivity_at_300_K_with_part_of_the_scattering_W_per_m_K": {"the change of mass alone": 58.7, "the change of the bonds alone": 57.9}, "other_conductivities_W_per_m_K": {"at 200 K": {"pure": 173, "with_defects": 66.5}, "at 400 K": {"pure": 68.3, "with_defects": 37.4}, "at 600 K": {"pure": 40.2, "with_defects": 26.3}, "with boundaries that limit free paths to 20 nm, at 300 K": {"pure": 9.58, "with_defects": 6.9}, "with boundaries that limit free paths to 100 nm, at 300 K": {"pure": 27.6, "with_defects": 15.1}, "with boundaries that limit free paths to 1000 nm, at 300 K": {"pure": 68.2, "with_defects": 30.9}}, "below_which_half_of_the_heat_is_carried_by_relaxation_times_at_300_K": {"frequency_THz": {"pure": 2.5}, "free_path_nm": {"pure": 360}}, "mean_scattering_rates_of_phonons_at_300_K_per_ns": {"0.5 THz": {"by_the_defects": 0.014, "by_their_mass_alone": 0.011, "by_their_bonds_alone": 0.0034, "in_the_pure_crystal": 1.1}, "1 THz": {"by_the_defects": 0.26, "by_their_mass_alone": 0.17, "by_their_bonds_alone": 0.079, "in_the_pure_crystal": 3.3}, "1.5 THz": {"by_the_defects": 1.7, "by_their_mass_alone": 0.9, "by_their_bonds_alone": 0.66, "in_the_pure_crystal": 4.5}, "2 THz": {"by_the_defects": 6.7, "by_their_mass_alone": 3.0, "by_their_bonds_alone": 3.4, "in_the_pure_crystal": 7.2}, "3 THz": {"by_the_defects": 53, "by_their_mass_alone": 21, "by_their_bonds_alone": 41, "in_the_pure_crystal": 19}, "4 THz": {"by_the_defects": 110, "by_their_mass_alone": 63, "by_their_bonds_alone": 88, "in_the_pure_crystal": 46}}}, "lowest_resonance": "none up to 4.5 THz, below which over 90% of the pure crystal's heat is carried", "the_guest's_neighbours": [{"to": "4 Al", "distance_Å": 2.03, "stretching_constant_eV_per_Å2": 6.6}], "As's_neighbours_in_the_pure_crystal": [{"to": "4 Al", "distance_Å": 2.46, "stretching_constant_eV_per_Å2": 5.9}], "principal_stiffnesses_against_moving_that_atom_alone_eV_per_Å2": {"C": [15.2, 15.2, 15.2], "As in the pure crystal": [11.3, 11.3, 11.3]}}, "PBEsol": {"mean_conductivity_at_300_K_without_free_carriers_W_per_m_K": {"pure": 70.6, "1e17 per cm³": 70.5, "1e18 per cm³": 69.7, "1e19 per cm³": 62.7, "1e20 per cm³": 38.7, "1e21 per cm³": 15.2}, "defects_per_cm3_that_lower_it_by": {"a tenth": 8.6e+18, "half": 1.3e+20}, "with_1e20_defects_per_cm3": {"fall_at_300_K_percent": 45, "added_thermal_resistivity_at_300_K_m_K_per_kW": 12, "conductivity_at_300_K_with_part_of_the_scattering_W_per_m_K": {"the change of mass alone": 47.3, "the change of the bonds alone": 46.1}, "other_conductivities_W_per_m_K": {"at 200 K": {"pure": 122, "with_defects": 55.4}, "at 400 K": {"pure": 48.3, "with_defects": 29.9}, "at 600 K": {"pure": 28.2, "with_defects": 20.4}, "with boundaries that limit free paths to 20 nm, at 300 K": {"pure": 8.2, "with_defects": 5.92}, "with boundaries that limit free paths to 100 nm, at 300 K": {"pure": 21.5, "with_defects": 12.3}, "with boundaries that limit free paths to 1000 nm, at 300 K": {"pure": 47.8, "with_defects": 24.7}}, "below_which_half_of_the_heat_is_carried_by_relaxation_times_at_300_K": {"frequency_THz": {"pure": 2.1}, "free_path_nm": {"pure": 310}}, "mean_scattering_rates_of_phonons_at_300_K_per_ns": {"0.5 THz": {"by_the_defects": 0.019, "by_their_mass_alone": 0.013, "by_their_bonds_alone": 0.005, "in_the_pure_crystal": 1.4}, "1 THz": {"by_the_defects": 0.37, "by_their_mass_alone": 0.22, "by_their_bonds_alone": 0.13, "in_the_pure_crystal": 3.4}, "1.5 THz": {"by_the_defects": 2.5, "by_their_mass_alone": 1.2, "by_their_bonds_alone": 1.2, "in_the_pure_crystal": 5.1}, "2 THz": {"by_the_defects": 12, "by_their_mass_alone": 4.6, "by_their_bonds_alone": 7.6, "in_the_pure_crystal": 14}, "3 THz": {"by_the_defects": 100, "by_their_mass_alone": 37, "by_their_bonds_alone": 88, "in_the_pure_crystal": 35}, "4 THz": {"by_the_defects": 140, "by_their_mass_alone": 85, "by_their_bonds_alone": 120, "in_the_pure_crystal": 43}}}, "lowest_resonance": {"frequency_THz": 4.2}, "the_guest's_neighbours": [{"to": "4 Al", "distance_Å": 2.02, "stretching_constant_eV_per_Å2": 6.7}], "As's_neighbours_in_the_pure_crystal": [{"to": "4 Al", "distance_Å": 2.46, "stretching_constant_eV_per_Å2": 5.8}], "principal_stiffnesses_against_moving_that_atom_alone_eV_per_Å2": {"C": [14.6, 14.6, 14.6], "As in the pure crystal": [10.4, 10.4, 10.4]}}}, "agreement": "At 300 K, 1e20 of these defects per cm³ lower the mean conductivity by 53% in r²SCAN, 52% in HSE06 and 45% in PBEsol. So the methods agree closely on the added resistivity, whose largest value is 1.05 times the smallest. Beside that of the As that it replaces, the guest's mean stiffness is 35% higher in r²SCAN, 35% higher in HSE06 and 40% higher in PBEsol. In every method the changes of mass and of the bonds scatter about equally. The lowest resonance is at 4.2 THz in PBEsol, but r²SCAN and HSE06 have none in the range that was searched.", "structure": {"host": {"cell_in_Å": {"r²SCAN": {"a": 5.677}, "HSE06": {"a": 5.676}, "PBEsol": {"a": 5.682}}, "sites_in_r²SCAN": [["Al", "4a", 0.0, 0.0, 0.0], ["As", "4c", 0.25, 0.25, 0.25]], "starting_structure": "a measured one from the Crystallography Open Database"}, "the_guest's_place_in_r²SCAN_as_fractions_of_the_cell": [0.25, 0.25, 0.25], "nearby_atoms_in_r²SCAN_in_Å_from_the_guest_with_x_along_a_and_y_in_the_plane_of_a_and_b": [["C", 0.0, 0.0, 0.0], ["Al", -1.16, -1.16, -1.17], ["Al", 1.16, 1.16, -1.16], ["Al", 1.17, -1.16, 1.16], ["Al", -1.16, 1.17, 1.16], ["As", 2.76, 2.76, -0.02], ["As", -2.76, -2.76, -0.02], ["As", -2.76, -0.02, -2.76], ["As", 0.02, 2.76, -2.76], ["As", 2.76, -0.02, 2.76], ["As", 0.02, -2.76, 2.76], ["As", 2.76, -2.76, 0.02], ["As", -0.02, -2.76, -2.76], ["As", 2.76, 0.02, -2.76], ["As", -2.76, 2.76, 0.02], ["As", -2.76, 0.02, 2.76], ["As", -0.02, 2.76, 2.76]]}, "notes": {"on all the methods": ["These values are for this defect alone, spread at random, with no clusters or precipitates. The higher concentrations may be far more than the crystal can dissolve.", "A charged defect comes with free carriers or with other defects that balance its charge, and their own scattering is left out, as is any heat that carriers conduct. For a shallow dopant, the free carriers can scatter more than the dopant does.", "The charge's pull on the ions is included only within the supercell. In 16 tests in r²SCAN, carrying it on to 11 Å by Coulomb's law typically raised the added resistivity by about 10% (from −4 to +21%), so it's probably a little low here, unless other charges screen that pull. The rates at the lowest frequencies typically rose by half, and at most nearly threefold, while some others fell. In 56 more tests it moved the lowest resonance by over 10% in about a tenth, and at most by a factor of two.", "Spin–orbit coupling is left out.", "In r²SCAN, the added resistivity at 1e20 per cm³ changes by 0.82% without the finest mesh of wavevectors, by relaxation times.", "The pure crystal's own force constants and scattering rates were calculated once beforehand, in 100 core-hours, which the runs below leave out.", "VASP prints its BRMIX warning once in a charged cell's first, rough run, since that starts from neutral atoms' density. That one is harmless."]}, "run_times": ["r²SCAN relaxation in VASP, 2 runs (64 to 216 atoms): 346 to 1,495 s each on 32 vCPUs (AMD EPYC, Intel Xeon).", "r²SCAN relaxation in VASP (64 atoms): 53 s on 16 vCPUs (AMD EPYC).", "r²SCAN force constants in VASP (64 atoms): 773 s on 16 vCPUs (Intel Xeon).", "the change in the force constants, and the supercell's stability, 4 runs: 1 to 3 s each on 4 vCPUs (AMD EPYC, Intel Xeon).", "r²SCAN force constants in VASP, 3 runs (216 atoms): 1,129 to 2,710 s each on 32 vCPUs (AMD EPYC, Intel Xeon).", "the T-matrix, and the Boltzmann equation in phono3py, 3 runs: 301 to 393 s each on 16 vCPUs (AMD EPYC, Intel Xeon).", "the scattering's phase shifts, for any resonances, 3 runs: 66 to 90 s each on 16 vCPUs (AMD EPYC).", "HSE06 relaxation in VASP (64 atoms): 262 s on 16 vCPUs (AMD EPYC).", "HSE06 force constants in VASP (64 atoms): 1,694 s on 16 vCPUs (AMD EPYC).", "PBEsol relaxation in VASP (64 atoms): 37 s on 16 vCPUs (AMD EPYC).", "PBEsol force constants in VASP (64 atoms): 267 s on 16 vCPUs (Intel Xeon)."]}